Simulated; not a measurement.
{"formula": "RbIn4Br5", "space_group": "I4/m", "property": "lattice thermal conductivity", "of": {"temperature_K": 300}, "method": {"name": "harmonic phonons by finite displacements in r²SCAN+rVV10", "program": "Our DFT code for the forces and phonopy 4.13 for the interpolation, with our own scripts for the force constants and sums", "known_error": "In our tests of r²SCAN, 11 of 136 crystals with a measured structure had an imaginary mode, and in 7 crystals whose lowest mode was at 20i to 73i cm⁻¹, VASP's lay within 9 cm⁻¹ of it."}, "notes": ["Wavevectors q are in the reciprocal axes of the conventional cell. After ≡ comes the shortest equivalent one.", "The remaining notes are on the crystal's structure and ground state.", "The gap of a halide in r²SCAN+rVV10 is typically 25 to 35% too narrow, by our tests."], "caution": "Some of these results are doubtful; see the notes after them.", "values": {"conductivity_W_per_m_K": null}, "structure": {"cell": {"a": 10.455, "c": 6.608}, "sites": [["Rb", "2a", 0, 0, 0], ["In", "8h", 0.2005, 0.3979, 0], ["Br", "2b", 0, 0, 0.5], ["Br", "8h", 0.0965, 0.6901, 0]], "relaxed_in": "r²SCAN+rVV10", "starting_structure": "a calculated one from the Alexandria database"}, "ground_state": {"method": "r²SCAN+rVV10", "program": "our DFT code", "energy_above_hull_meV_per_atom": 70, "magnetic_order": "none"}, "notes_on_the_results": {"notes": ["No conductivity was calculated, since the Boltzmann equation needs every phonon to be real.", "There are imaginary modes at 4 of the 4 wavevectors that were calculated. The lowest calculated mode is 44i cm⁻¹ at the zone-boundary point q = (0, 0, 1) ≡ (1, 0, 0). It has 97% of its kinetic energy on Br, and moves the atoms mostly along c. Br moves furthest. So the crystal would distort at 0 K, unless zero-point motion prevents it. Heat can make such a structure stable, which harmonic phonons can't show."]}, "run_times": {"this_property": ["Our DFT code, r²SCAN+rVV10 single point, 46 runs: from 16 s (10 atoms, 128 k-points) to 54 s (20 atoms, 64 k-points) on 16 vCPUs (Intel Xeon), summing to 24 min.", "Our DFT code, r²SCAN DFPT permittivity and Born charges with their ground state (10 atoms, 45 k-points, 6×6×6 k-mesh for the density and further k-points of its own for the field's response): 55 s on 16 vCPUs (Intel Xeon).", "phonopy, phonon spectrum and thermal properties from given force constants (10 atoms): 2 s on 4 vCPUs (Intel Xeon).", "phonopy, phonon density of states from given force constants (10 atoms): 2 s on 4 vCPUs (Intel Xeon).", "Together these used 6.7 vCPU-hours."]}}